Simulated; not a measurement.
{"formula": "Sc2Rh5ZnB2", "space_group": "P4/mbm", "property": "dilute substitutional solute", "of": {"solute": "Al"}, "method": {"name": "r²SCAN supercell, relaxed in a fixed cell and corrected for its strain", "program": "dft", "known_error": "In pure non-magnetic metals, plain r²SCAN missed 22 measured heats of solution by 0.13 eV on average and up to 0.5, 32 changes of volume by 0.6 Å³ and up to 3.8, with transition metals' the worst, and 18 bindings with a vacancy by 0.07 eV and up to 0.2, and all three heats at saturation were 0.3 to 0.7 eV too high; no compound was checked."}, "notes": ["One atom of Al took the place of one of Zn or Sc or B or Rh in a supercell of 80 atoms that repeats every 11.1 Å, and the atoms were relaxed in the fixed cell. Each of five unlike sites was calculated.", "An element's sites are numbered in the order in which the structure lists them."], "values": {"replaces": "Zn", "heat_of_solution_from_its_element_eV": -2.68, "chemical_potential_of_the_replaced_atom_for_that_heat_from_its_element_eV": -1.38, "heat_of_solution_at_saturation_eV": -0.03, "change_of_volume_Å3_per_solute_atom": -0.1}, "structure": {"cell": {"a": 9.277, "c": 3.038}, "sites": [["Sc", "4g", 0.1754, 0.6754, 0], ["Rh", "2c", 0, 0.5, 0.5], ["Rh", "8j", 0.0705, 0.2169, 0.5], ["Zn", "2a", 0, 0, 0], ["B", "4g", 0.374, 0.874, 0]], "relaxed_in": "r²SCAN", "starting_structure": "a calculated one from the Materials Cloud three-dimensional crystals database, as copied in the data set Massive Atomic Diversity"}, "ground_state": {"method": "r²SCAN", "program": "dft", "energy_above_hull_meV_per_atom": 0, "magnetic_order": "none"}, "notes_on_the_results": {"notes": ["Its heat of solution on Zn is −2.68 eV, counted from fcc Al (space group Fm-3m), so dissolving it gives off heat. That is for the growth of the host that favours the solute most, with a chemical potential, counted from the element at 0 K, of −1.38 eV for Zn, in equilibrium with solid Sc₃Rh₅B₂ from the Materials Project, solid ScRh₃B from the Materials Project and solid Sc₂RhB₆ from the Materials Project. The heat would be −2.10 eV on Sc, −0.53 eV on B, −0.18 eV on Rh1 and −0.05 eV on Rh2, in the growth that favours each. So those differences needn't be site preferences. The Al prefers the site of Zn to that of Sc by 1.53 eV where the host is grown poorest in Zn, the site of Zn to that of Sc by 0.10 eV where it is poorest in Sc, the site of Zn to that of Sc by 0.53 eV where it is poorest in B, and the site of Zn to that of Sc by 1.04 eV where it is poorest in Rh. At saturation the heat on Zn is −0.03 eV, with chemical potentials, counted from the elements at 0 K, of −1.49 eV for Al and −0.22 eV for Zn, in equilibrium with solid Sc₂Rh₅AlB₂ from Alexandria. That heat depends on how stable solid Sc₂Rh₅AlB₂ really is, for which only a predicted structure was used. With little or no cost even then, it may dissolve far beyond the dilute limit, or form a compound that isn't listed.", "With the Al on Zn, relaxing moves the nearest atoms: 8 Rh by 0.02 Å inwards; 2 Zn by 0.01 Å inwards. The Al stays on the site, and as nearest neighbours has 8 Rh at 2.59 Å and 2 Zn at 3.03 Å. By the cell's stress and the host's bulk modulus, each atom of Al would hardly change the crystal's volume, by −0.1 Å³. This state has no moments, and no run started with one on the solute.", "On Sc the Al would change the volume by −4.3 Å³, and has 3 B at 2.54 to 2.93 Å, 10 Rh at 2.74 to 2.92 Å and 2 Sc at 2.98 Å. On B it would change the volume by +10.6 Å³, and has 6 Rh at 2.34 to 2.38 Å and 1 Sc at 2.73 Å. On Rh1 it would change the volume by +1.9 Å³, and has 4 B at 2.31 Å and 4 Rh at 2.57 Å. On Rh2 it would change the volume by +2.5 Å³, and has 2 B at 2.36 Å, 2 Zn at 2.59 Å and 3 Rh at 2.70 to 2.82 Å.", "No site between the atoms was calculated. Each cell was relaxed again after the Al had been pushed 0.3 Å off its place, so that no symmetry could hold it. That gained no more than 0.02 eV. A lower form may still have been missed. Zero-point motion and the entropy of vibrations are left out."]}, "run_times": {"this_property": ["Choice of a supercell: 3 s on 16 vCPUs (AMD EPYC).", "r²SCAN single point, 13 runs: from 13 s (20 atoms, 768 k-points) to 4.7 min (80 atoms, 192 k-points) on 16 vCPUs (AMD EPYC), summing to 24 min.", "r²SCAN relaxation in a fixed cell, 15 runs (80 atoms, 3×3×3 k-mesh): from 29 s (4 steps) to 2.7 min (5 steps) on 16 vCPUs (AMD EPYC), summing to 24 min.", "Together these used 13 vCPU-hours.", "Its runs, timed or not, include those on the perfect crystal, but not any shared ones behind its elements' energies and its competing phases."]}}